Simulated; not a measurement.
{"formula": "ScZrGaAl", "space_group": "P2/m", "property": "magnetic ground state among collinear orders", "method": {"name": "r²SCAN", "program": "dft", "known_error": "On metals with no moment on V to Ni or in an f shell in our tests, it told rightly whether a magnet has a net moment or is an antiferromagnet in 4 of 7, gave moments to 7 of 18 that have no magnetic order, and made weak magnets' moments several times too large. Its competing phases and elements may have used any of our builds. Put on one zero, their energies agreed within 0.13 meV per atom in nine of ten, but about one magnetic run in fifty ended in another state."}, "notes": ["The moments are spins alone, and a site's is that within a sphere whose radius is about 0.4 of its atom's shortest bond."], "caution": "Some of these results are doubtful; see the notes after them.", "structure": {"cell": {"a": 5.102, "b": 3.026, "c": 5.116, "beta": 106.68}, "sites": [["Sc", "1a", 0, 0, 0], ["Zr", "1g", 0.5, 0, 0.5], ["Ga", "1e", 0.5, 0.5, 0], ["Al", "1f", 0, 0.5, 0.5]], "relaxed_in": "r²SCAN", "starting_structure": "a calculated one from the Alexandria database"}, "values": {"magnetic_order": "antiferromagnetic", "kind_of_order_is_decided_in_this_method": true, "net_moment_μB_per_formula_unit": 0.0, "site_moments_μB": {"Sc": [0.3, -0.3], "Zr": [0.12, -0.12]}, "list_of_orders": [{"order": "the ground state's order (spins opposed in none of the Sc–Sc pairs at 3.04 Å, all at 5.09 Å and all at 5.11 Å)", "energy_meV_per_magnetic_atom": -2.0}, {"order": "parallel spins", "energy_meV_per_magnetic_atom": 0}, {"order": "spins opposed in none of the Sc–Sc pairs at 3.04 Å, all at 5.09 Å and none at 5.11 Å (0.2 μB on Sc and no moment on Zr)", "energy_meV_per_magnetic_atom": 11.6}, {"order": "spins opposed in all of the Sc–Sc pairs at 3.04 Å, none at 5.09 Å and none at 5.11 Å (0.1 μB on Sc)", "energy_meV_per_magnetic_atom": 11.9}]}, "ground_state": {"method": "r²SCAN", "program": "dft", "energy_above_hull_meV_per_atom": 108}, "notes_on_the_results": {"notes": ["By their coarse meshes of k-points, the list's energies can be several meV off.", "Spins are parallel out to 3.03 Å, and opposed in all of the Sc–Sc pairs at 5.11 Å and in all at 5.94 Å. The spins form alternating (1 0 −1) layers, 4.1 Å apart. DFT often gives a metal weak moments that the real one lacks, so this one's may not be real.", "This is the lowest state found from ten collinear starts. The list's distances and energies, per Sc, are from rougher runs with fewer k-points, on the structure relaxed from parallel spins. With the two compared states relaxed and with the full k-points, this state lies 5.3 meV per Sc below parallel spins. The list leaves out further states, from +12.0 up."]}}